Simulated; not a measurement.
{"formula": "LiCa2C3H", "space_group": "P4/mbm", "property": "Seebeck coefficient against doping and temperature", "of": {"carriers": "electrons"}, "method": {"name": "Boltzmann equation at a constant relaxation time, on HSE06's bands with spin–orbit coupling, as our own script fitted them to its levels and r²SCAN's", "program": "The DFT code and BoltzTraP2 26.3.1", "known_error": "In our only tests with gaps over 1 eV in r²SCAN, on three oxides and TiCoSb, whose gaps reach 2.2 eV, it fell short of all 14 measured coefficients, typically by a third."}, "notes": ["BoltzTraP2 interpolated the bands from 163 k-points that symmetry leaves distinct, and misses further points near the edges by about 1 meV.", "Each mass is that of one parabolic band with as many electrons and the same conductivity or Seebeck coefficient.", "The values without an axis are for grains of all orientations side by side.", "While one sign of carrier conducts, the coefficient depends on how the relaxation time changes with energy, and not on its length. The second set of values has scattering in proportion to the density of states, which in doped crystals missed measurements by more, nearly always falling short, and sometimes had the wrong sign.", "Doping only moves the Fermi level in the static crystal's bands, which is crude at 10²¹ per cm³. Phonon drag and polarons are left out, and whether the crystal can be so doped or so heated isn't calculated.", "The remaining notes are on the crystal's structure and ground state.", "The gap in r²SCAN is typically 20 to 30% too narrow, by our tests."], "caution": "Some of these results are doubtful; see the notes after them.", "structure": {"cell": {"a": 6.792, "c": 3.75}, "sites": [["Li", "2a", 0, 0, 0], ["Ca", "4h", 0.1815, 0.6815, 0.5], ["C", "2d", 0, 0.5, 0], ["C", "4g", 0.3624, 0.8624, 0], ["H", "2b", 0, 0, 0.5]], "relaxed_in": "r²SCAN", "starting_structure": "a measured one from the Crystallography Open Database"}, "values": {"net_doping_per_cm3": [1e+18, 1e+19, 1e+20, 1e+21], "seebeck_coefficient_microvolt_per_K": {"300 K": [-570, -372, -179, -49], "600 K": [-650, -452, -256, -93], "900 K": [-701, -503, -307, -131]}, "seebeck_coefficient_with_scattering_by_density_of_states_microvolt_per_K": {"300 K": [-544, -346, -155, -25], "600 K": [-612, -414, -218, -52], "900 K": [-652, -454, -257, -77]}, "seebeck_coefficient_by_axis_microvolt_per_K": {"a": {"300 K": [-578, -380, -186, -51], "600 K": [-658, -459, -263, -96], "900 K": [-708, -509, -313, -134]}, "c": {"300 K": [-556, -358, -166, -43], "600 K": [-634, -436, -241, -85], "900 K": [-686, -488, -292, -122]}}, "conductivity_over_relaxation_time_1e18_per_ohm_m_s": {"300 K": [0.028, 0.28, 2.9, 31], "600 K": [0.029, 0.29, 3.0, 31], "900 K": [0.03, 0.3, 3.0, 29]}, "conductivity_over_relaxation_time_by_axis_1e18_per_ohm_m_s": {"a": {"300 K": [0.026, 0.27, 2.8, 34], "600 K": [0.03, 0.3, 3.1, 34], "900 K": [0.031, 0.31, 3.2, 33]}, "c": {"300 K": [0.03, 0.3, 2.9, 25], "600 K": [0.028, 0.28, 2.8, 24], "900 K": [0.026, 0.26, 2.6, 23]}}, "fermi_level_above_the_conduction_band_bottom_eV": {"300 K": [-0.11, -0.05, 0.02, 0.22], "600 K": [-0.27, -0.15, -0.02, 0.21], "900 K": [-0.44, -0.26, -0.08, 0.18]}, "conductivity_mass_in_electron_masses": {"300 K": [1.0, 1.0, 0.98, 0.9], "600 K": [0.96, 0.96, 0.95, 0.92], "900 K": [0.95, 0.95, 0.94, 0.96]}, "seebeck_mass_in_electron_masses": {"300 K": [1.8, 1.8, 1.7, 1.7], "600 K": [1.7, 1.7, 1.7, 1.7], "900 K": [1.7, 1.7, 1.7, 1.7]}, "highest_power_factor_over_relaxation_time_1e10_W_per_m_K2_s": {"300 K": 9.6, "600 K": 27, "900 K": 50}, "doping_at_that_power_factor_per_cm3": {"300 K": 2e+20, "600 K": 6e+20, "900 K": 1e+21}, "seebeck_coefficient_at_that_power_factor_microvolt_per_K": {"300 K": -138, "600 K": -121, "900 K": -131}, "gap_of_these_bands_eV": 1.99}, "ground_state": {"method": "r²SCAN", "program": "dft", "energy_above_hull_meV_per_atom": 0, "magnetic_order": "none"}, "notes_on_the_results": {"notes": ["The bands are r²SCAN's, corrected by a fit to HSE06's own levels at 40 k-points. Near the edges the fit misses a point that is left out of it by about 2 meV, on average.", "The bands have a gap of 1.99 eV, against a gap of 1.56 eV in r²SCAN with spin–orbit coupling.", "Within 0.3 eV of their bottom, the conduction bands have minima at Γ (one valley, shared by 2 bands) and at Γ (one valley, 0.17 eV higher).", "The highest power factor is sought among the dopings of 10¹⁷ to 10²¹ per cm³ that give the coefficient the carriers' own sign, and leave the Fermi level within 0.5 eV of the gap. At 900 K it is still rising at one of those limits."]}, "run_times": {"this_property": ["r²SCAN+SOC single point with band energies, 5 runs (14 atoms, 48 k-points): from 7 s (bands at 9 k-points) to 17 s (bands at 84 k-points) on 16 vCPUs (AMD EPYC), summing to 58 s.", "r²SCAN+SOC single point with band energies (14 atoms, 48 k-points, bands at 3 k-points): 12 s on 4 vCPUs (AMD EPYC).", "Gaussian-process model of a hybrid's correction to the bands, 3 runs: 1 s each on 4 vCPUs (Intel Xeon), summing to 3 s.", "HSE06+SOC single point with band energies, 2 runs (14 atoms, 45 k-points, light settings): 48 s (bands at 13 k-points) and 54 s (bands at 18 k-points) on 16 vCPUs (AMD EPYC).", "BoltzTraP2, band interpolation and Boltzmann transport (14 atoms, 8 bands, 163 irreducible k-points): 4 s on 4 vCPUs (Intel Xeon).", "BoltzTraP2, band interpolation and search for valleys (14 atoms, 8 bands, 163 irreducible k-points): 3 s on 4 vCPUs (Intel Xeon).", "Together these used 44 vCPU-minutes."]}}